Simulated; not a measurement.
{"material": "amorphous Ta₅₉Sc₂₃Ti₁₃La₅ oxide", "family": "amorphous high-κ oxides", "design": {"base": "Ta", "second": "La", "second_percent": 5, "third": "Ti", "third_percent": 13, "fourth": "Sc", "fourth_percent": 23, "nitrogen": 0}, "nominal_atomic_percent": {"La": 1.58, "O": 68.3, "Sc": 7.29, "Ta": 18.7, "Ti": 4.12}, "method": "One cell of this glass, which learned potentials quenched from the melt and DFT then relaxed. One cell's values scatter about the glass's. Springs kept the hot anions from pairing. So fast a quench leaves more disorder than a real glass has, and the composition may really crystallise or unmix. VASP then calculated the cells in r²SCAN+rVV10 at one k-point, without spin. A learned potential proposes how the ions follow a strain or a field, and directions in which it slides are pinned. That can leave one cell's modulus a fifth too high. The moduli are Voigt's averages, an upper bound. Neighbours are counted within 1.32 times the cation's usual distance to its three nearest anions, and their means are over the cations. The mean bond length averages each kind of bond's median. The formation energy is from the elements' crystals and molecules, with no correction. The electrons' responses are plain r²SCAN's. The spectrum is of independent electrons on a finer mesh, with the empty bands raised by HSE06's shift. Tauc's line is fitted where α is 30,000 to 200,000 per cm, and no gap is given where it ends well below the cells' lowest transitions. The index is at 633 nm, from ε∞ in a finite field, with that spectrum's dispersion.", "check_against_measurements": {"summary": "Against measurements on dense films and bulk glasses of oxides and oxynitrides, this method's mean error, and its root-mean-square error in a change, were: density 1% low and 5% (45 cases); Young's modulus 18% low and 21% (29 cases); index 1% high and 3% (34 cases); dielectric constant κ 3% low and 37% (76 cases); Tauc gap 13% low and 23% (31 cases, and 1 with no value). Over amorphous materials of all sorts, they were 1% high and 2% for 50 bond lengths, and 1% high and 13% for 53 coordination numbers. No formation energy or thermal conductivity was compared.", "properties": {"density": {"bar": "met", "least_change_taken_as_resolved": "12%"}, "Young's modulus": {"bar": "missed, with an error in a change of 21% (23% among films), against a bar of 11% and 64% for predicting no change", "least_change_taken_as_resolved": "26%"}, "refractive index": {"bar": "missed, with an error in a change of 4.1% among films, against a bar of 3.5% and 19% for predicting no change", "least_change_taken_as_resolved": "7%"}, "dielectric constant κ": {"bar": "missed, with an error in a change of 37% (45% among films), against a bar of 15% and 90% for predicting no change", "least_change_taken_as_resolved": "57%"}, "Tauc gap": {"bar": "missed, with an error in a change of 23%, against a bar of 9% and 39% for predicting no change", "least_change_taken_as_resolved": "26%"}, "mean bond length": {"bar": "missed, with an error in a change of 2.7% among films, against a bar of 2% and 22% for predicting no change", "least_change_taken_as_resolved": "4%"}, "mean coordination number": {"bar": "missed, with an error in a change of 13% (15% among films), against a bar of 10% and 69% for predicting no change", "least_change_taken_as_resolved": "17%"}}}, "atoms_in_the_cell": {"La": 1, "O": 69, "Sc": 8, "Ta": 19, "Ti": 4}, "density_g_per_cm3": 6.47, "youngs_modulus_gpa": 89.045, "mean_coordination": 5.75, "mean_bond_length_angstrom": 2.023, "formation_energy_ev_per_atom": -3.246, "bulk_modulus_gpa": 82.605, "shear_modulus_gpa": 33.721, "failures": [], "structure_from_the_learned_potential": {"cubic_cell_side_angstrom": 11.059, "positions_angstrom": {"La": [[6.906, 9.449, 0.084]], "O": [[10.324, 7.155, 8.093], [3.041, 7.126, 8.633], [3.233, 0.433, 2.035], [3.633, 7.591, 2.724], [6.072, 4.96, 4.189], [2.343, 3.484, 8.169], [3.512, 5.488, 10.639], [7.769, 0.605, 10.361], [0.285, 0.949, 0.711], [8.651, 1.273, 1.981], [1.495, 9.508, 2.163], [10.25, 0.451, 9.526], [8.236, 7.15, 6.162], [6.57, 7.204, 1.4], [2.879, 8.759, 6.122], [10.547, 7.868, 5.527], [4.008, 2.545, 3.473], [2.824, 7.812, 0.476], [8.246, 4.553, 6.274], [0.04, 4.905, 5.163], [2.704, 0.249, 5.059], [5.44, 8.034, 9.663], [6.252, 5.424, 10.225], [10.149, 0.541, 3.88], [3.771, 9.895, 8.314], [9.063, 2.791, 0.085], [8.237, 7.616, 10.222], [9.437, 6.257, 3.745], [1.672, 4.566, 1.046], [10.406, 3.869, 2.466], [9.738, 8.857, 3.111], [4.312, 5.244, 2.193], [2.028, 5.065, 3.477], [0.296, 8.247, 10.552], [8.837, 5.185, 9.764], [10.655, 4.221, 7.638], [0.507, 10.46, 6.141], [3.135, 3.656, 5.836], [5.171, 7.243, 7.345], [6.803, 10.16, 8.627], [9.609, 6.53, 0.859], [8.062, 2.956, 3.82], [1.275, 9.218, 8.112], [6.782, 7.939, 4.001], [4.535, 9.815, 3.368], [8.223, 9.898, 4.772], [5.729, 2.919, 6.2], [7.107, 10.254, 2.525], [0.355, 5.399, 9.93], [0.688, 2.391, 5.763], [1.499, 0.71, 8.154], [4.548, 4.866, 7.981], [7.673, 4.486, 1.42], [5.422, 1.607, 0.443], [4.103, 6.341, 4.961], [5.409, 2.476, 8.931], [2.301, 10.576, 10.575], [5.745, 0.692, 4.506], [5.734, 9.549, 6.114], [0.348, 2.8, 9.842], [1.821, 5.903, 6.614], [9.354, 10.059, 1.008], [0.852, 6.823, 2.233], [4.575, 9.984, 0.499], [9.198, 1.145, 6.556], [9.27, 9.694, 7.674], [8.37, 2.576, 8.692], [3.73, 1.129, 7.137], [2.712, 2.05, 10.564]], "Sc": [[6.847, 2.429, 10.297], [3.832, 4.411, 4.083], [10.959, 8.493, 1.561], [5.421, 6.691, 3.183], [8.524, 0.389, 8.293], [1.957, 4.082, 10.223], [9.783, 5.844, 6.485], [2.325, 8.661, 9.726]], "Ta": [[5.449, 9.109, 7.954], [4.296, 2.888, 7.507], [7.64, 6.116, 0.333], [3.351, 7.02, 6.524], [6.317, 9.923, 4.305], [7.061, 3.761, 5.17], [3.966, 0.767, 3.815], [9.524, 0.791, 0.289], [3.276, 9.239, 1.835], [2.723, 6.019, 1.508], [4.718, 6.183, 9.291], [0.129, 5.345, 3.3], [8.691, 7.828, 4.533], [10.745, 8.846, 7.125], [2.449, 10.658, 6.918], [9.782, 3.649, 9.261], [10.222, 6.82, 10.067], [1.161, 0.954, 10.006], [1.379, 3.974, 6.55]], "Ti": [[10.619, 0.948, 5.565], [8.944, 10.562, 2.984], [3.904, 0.754, 0.337], [8.766, 3.185, 2.11]]}}, "structure_relaxed_by_dft": {"cubic_cell_side_angstrom": 11.033, "positions_angstrom": {"La": [[6.921, 9.44, 0.099]], "O": [[10.291, 7.125, 8.078], [3.038, 7.12, 8.621], [3.245, 0.432, 2.017], [3.637, 7.586, 2.699], [6.079, 4.941, 4.165], [2.352, 3.456, 8.144], [3.502, 5.483, 10.613], [7.751, 0.676, 10.345], [0.304, 0.942, 0.724], [8.611, 1.27, 1.959], [1.499, 9.523, 2.213], [10.239, 0.447, 9.492], [8.224, 7.15, 6.174], [6.559, 7.144, 1.398], [2.901, 8.726, 6.144], [10.516, 7.875, 5.495], [3.993, 2.557, 3.413], [2.798, 7.812, 0.474], [8.238, 4.556, 6.265], [0.088, 4.882, 5.117], [2.671, 0.262, 5.049], [5.437, 8.001, 9.667], [6.227, 5.333, 10.156], [10.132, 0.529, 3.845], [3.748, 9.884, 8.341], [9.182, 2.804, 0.087], [8.227, 7.581, 10.216], [9.415, 6.213, 3.764], [1.621, 4.588, 1.034], [10.369, 3.817, 2.482], [9.682, 8.798, 3.071], [4.316, 5.232, 2.172], [2.046, 5.089, 3.438], [0.274, 8.192, 10.541], [8.772, 5.162, 9.705], [10.64, 4.203, 7.595], [0.494, 10.427, 6.131], [3.109, 3.613, 5.799], [5.195, 7.234, 7.355], [6.772, 10.159, 8.66], [9.546, 6.382, 0.869], [8.042, 2.919, 3.82], [1.246, 9.185, 8.104], [6.741, 7.934, 4.007], [4.513, 9.802, 3.387], [8.211, 9.872, 4.757], [5.707, 2.923, 6.193], [7.085, 10.233, 2.516], [0.277, 5.31, 9.901], [0.672, 2.349, 5.76], [1.526, 0.685, 8.149], [4.479, 4.919, 7.867], [7.564, 4.338, 1.311], [5.454, 1.655, 0.479], [4.104, 6.325, 4.944], [5.366, 2.565, 8.951], [2.305, 10.517, 10.607], [5.731, 0.713, 4.497], [5.735, 9.554, 6.127], [0.408, 2.765, 9.768], [1.809, 5.886, 6.624], [9.346, 10.039, 0.998], [0.845, 6.835, 2.209], [4.609, 9.977, 0.505], [9.136, 1.162, 6.517], [9.215, 9.69, 7.67], [8.349, 2.596, 8.688], [3.754, 1.107, 7.118], [2.742, 2.035, 10.544]], "Sc": [[6.812, 2.569, 10.294], [3.826, 4.398, 4.065], [10.968, 8.53, 1.562], [5.414, 6.667, 3.174], [8.477, 0.426, 8.279], [1.953, 4.068, 10.202], [9.78, 5.823, 6.437], [2.313, 8.647, 9.697]], "Ta": [[5.429, 9.105, 7.961], [4.255, 2.889, 7.485], [7.611, 6.039, 0.326], [3.364, 6.964, 6.533], [6.29, 9.912, 4.31], [7.055, 3.745, 5.172], [3.947, 0.789, 3.809], [9.508, 0.81, 0.264], [3.27, 9.251, 1.816], [2.725, 6.022, 1.499], [4.725, 6.17, 9.251], [0.127, 5.329, 3.242], [8.655, 7.809, 4.526], [10.689, 8.83, 7.115], [2.446, 10.62, 6.899], [9.792, 3.645, 9.258], [10.155, 6.784, 10.039], [1.183, 0.933, 10.005], [1.356, 3.952, 6.524]], "Ti": [[10.571, 0.931, 5.543], [8.92, 10.529, 2.962], [3.955, 0.786, 0.341], [8.726, 3.144, 2.116]]}}, "run_times": ["melt and quench on the learned potential PET-MAD-S 1.6 (with VASP's single points, to correct its pressure), 6 runs (98 to 101 atoms): 7,639 to 9,017 s each on 4 vCPUs (AMD EPYC, Intel Xeon).", "r²SCAN+rVV10 relaxation in VASP, 6 runs (98 to 101 atoms): 334 to 2,872 s each on 16 vCPUs (AMD EPYC, Intel Xeon).", "r²SCAN response to a field in VASP, 4 runs (98 to 101 atoms): 1,508 to 5,208 s each on 16 vCPUs (AMD EPYC, Intel Xeon).", "r²SCAN+rVV10 force constants in VASP, 4 runs (98 to 101 atoms): 597 to 825 s each on 16 vCPUs (AMD EPYC, Intel Xeon).", "r²SCAN+rVV10 elastic constants in VASP, 6 runs (98 to 101 atoms): 1,102 to 2,234 s each on 16 vCPUs (AMD EPYC, Intel Xeon).", "HSE06 levels in VASP, 4 runs (98 to 101 atoms): 223 to 438 s each on 16 vCPUs (AMD EPYC, Intel Xeon).", "r²SCAN optical spectrum in VASP, 4 runs (98 to 101 atoms): 1,031 to 1,161 s each on 16 vCPUs (AMD EPYC).", "r²SCAN response to a field in VASP (again, by damped steps, as the Born charges had missed their sum rule) (101 atoms): 2,046 s on 16 vCPUs (Intel Xeon)."]}